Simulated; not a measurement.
{"formula": "CaSiO3", "space_group": "P-1", "property": "Seebeck coefficient against doping and temperature", "of": {"carriers": "holes"}, "method": {"name": "Boltzmann equation at a constant relaxation time, on HSE06's bands with spin–orbit coupling, as our own script fitted them to its levels and r²SCAN's", "program": "The DFT code and BoltzTraP2 26.3.1", "known_error": "In our only tests with gaps over 1 eV in r²SCAN, on three oxides and TiCoSb, whose gaps reach 2.2 eV, it fell short of all 14 measured coefficients, typically by a third. Our checks add no k-points between the lines that a note describes, so a value can occasionally be off by several times what they show, above all where many bands cross near an edge, as in a supercell."}, "notes": ["Each mass is that of one parabolic band with as many holes and the same conductivity or Seebeck coefficient.", "While one sign of carrier conducts, the coefficient depends on how the relaxation time changes with energy, and not on its length. The second set of values has scattering in proportion to the density of states, which in doped crystals missed measurements by more, nearly always falling short, and sometimes had the wrong sign.", "The highest power factor is sought among the dopings of 10¹⁷ to 10²¹ per cm³ that give the coefficient the carriers' own sign, and leave the Fermi level within 0.5 eV of the gap.", "Doping only moves the Fermi level in the static crystal's bands, which is crude at 10²¹ per cm³. Phonon drag and polarons are left out, and whether the crystal can be so doped or so heated isn't calculated.", "The remaining notes are on the crystal's structure and ground state.", "A real form can lie above another if it is made at high pressure or temperature. DFT can also misrank two forms, as r²SCAN puts rutile above anatase, and hcp Co above bcc.", "The gap in r²SCAN is typically 20 to 30% too narrow, by our tests."], "caution": "Some of these results are doubtful; see the notes after them.", "values": {"net_doping_per_cm3": [1e+18, 1e+19, 1e+20, 1e+21], "seebeck_coefficient_microvolt_per_K": {"300 K": [713, 515, 316, 116], "600 K": [747, 549, 350, 144], "900 K": [768, 570, 371, 168]}, "seebeck_coefficient_with_scattering_by_density_of_states_microvolt_per_K": {"300 K": [710, 512, 315, 128], "600 K": [749, 551, 352, 145], "900 K": [764, 565, 366, 160]}, "seebeck_coefficient_by_axis_microvolt_per_K": {"best conducting": {"300 K": [715, 516, 318, 117], "600 K": [746, 547, 348, 140], "900 K": [762, 563, 364, 159]}, "second": {"300 K": [659, 461, 262, null], "600 K": [806, 608, 414, 257], "900 K": [898, 700, 503, 315]}, "third": {"300 K": [null, null, null, null], "600 K": [null, null, null, null], "900 K": [null, null, null, null]}}, "conductivity_over_relaxation_time_1e18_per_ohm_m_s": {"300 K": [0.0098, 0.098, 0.97, 8.9], "600 K": [0.0077, 0.077, 0.76, 6.8], "900 K": [0.0057, 0.056, 0.56, 4.9]}, "conductivity_over_relaxation_time_by_axis_1e18_per_ohm_m_s": {"best conducting": {"300 K": [0.028, 0.28, 2.8, 26], "600 K": [0.022, 0.22, 2.2, 20], "900 K": [0.016, 0.16, 1.6, 14]}, "second": {"300 K": [0.00073, 0.0073, 0.069, null], "600 K": [0.00051, 0.0051, 0.051, 0.47], "900 K": [0.00061, 0.0061, 0.061, 0.64]}, "third": {"300 K": [null, null, null, null], "600 K": [null, null, null, null], "900 K": [null, null, null, null]}}, "fermi_level_below_the_valence_band_top_eV": {"300 K": [-0.16, -0.1, -0.04, 0.04], "600 K": [-0.37, -0.25, -0.13, 0.01], "900 K": [-0.59, -0.41, -0.23, -0.03]}, "conductivity_mass_in_electron_masses": {"300 K": [2.9, 2.9, 2.9, 3.2], "600 K": [3.7, 3.7, 3.7, 4.1], "900 K": [5.0, 5.0, 5.0, 5.7]}, "seebeck_mass_in_electron_masses": {"300 K": [5.5, 5.5, 5.4, 4.3], "600 K": [3.6, 3.6, 3.5, 2.9], "900 K": [2.8, 2.8, 2.8, 2.4]}, "highest_power_factor_over_relaxation_time_1e10_W_per_m_K2_s": {"300 K": 15, "600 K": 16, "900 K": 14}, "doping_at_that_power_factor_per_cm3": {"300 K": 5e+20, "600 K": 6e+20, "900 K": 7e+20}, "seebeck_coefficient_at_that_power_factor_microvolt_per_K": {"300 K": 180, "600 K": 197, "900 K": 199}, "gap_of_these_bands_eV": 6.59}, "structure": {"cell": {"a": 6.654, "b": 6.696, "c": 9.274, "alpha": 69.76, "beta": 83.46, "gamma": 75.98}, "sites": [["Ca", "2i", 0.074, 0.4217, 0.3353], ["Ca", "2i", 0.2378, 0.2553, 0.0006], ["Ca", "2i", 0.4098, 0.768, 0.3525], ["Si", "2i", 0.0432, 0.0218, 0.6986], ["Si", "2i", 0.2704, 0.7737, 0.9844], ["Si", "2i", 0.3929, 0.6609, 0.7063], ["O", "2i", 0.0428, 0.7306, 0.4037], ["O", "2i", 0.1282, 0.6002, 0.0602], ["O", "2i", 0.1367, 0.0044, 0.8627], ["O", "2i", 0.1394, 0.1107, 0.2641], ["O", "2i", 0.2454, 0.9011, 0.6133], ["O", "2i", 0.2677, 0.471, 0.7432], ["O", "2i", 0.3858, 0.8434, 0.0947], ["O", "2i", 0.4124, 0.3836, 0.4058], ["O", "2i", 0.4537, 0.6899, 0.8648]], "relaxed_in": "r²SCAN", "starting_structure": "a measured one from the Crystallography Open Database"}, "ground_state": {"method": "r²SCAN", "program": "dft", "energy_above_hull_meV_per_atom": 14, "magnetic_order": "none"}, "notes_on_the_results": {"notes": ["The bands are r²SCAN's, corrected by a fit to HSE06's own levels at 37 k-points. Near the edges the fit misses a point that is left out of it by about 1 meV, on average.", "The bands have a gap of 6.59 eV, against a gap of 5.55 eV in r²SCAN with spin–orbit coupling.", "Within 0.3 eV of their top, the valence bands have maxima at Γ (one valley), at a point near k = (−0.23, 0.37, 0.04) (2 valleys, 0.19 eV lower) and at a point near k = (−0.23, 0.32, 0.44) (2 valleys, 0.29 eV lower). Here k is in the reciprocal axes of the conventional cell. Valleys with a barrier of under 15 meV between them count as one. Where two bands cross, the interpolation can make the crossing look like a valley.", "The sums count the calculated bands' states within 1.2 eV of the band edges, with BoltzTraP2's limit on the Fermi function's argument (fd._FD_XMAX) set to 60. For the second set, our script finds the mean squared velocity at each energy in bins of 0.005 meV, on up to eight randomly shifted k-meshes.", "BoltzTraP2 interpolated the bands from 1,492 k-points that symmetry leaves distinct, and misses further points near the edges by about 1 meV. The crystal's lattice planes lie up to 8.7 Å apart, so each k-point near a band edge was put on a line of 16 across the zone, at right angles to those planes. As a check, the sums were repeated with lines of half as many, and with a Fourier series that is smoother from one line to the next, each time with other random shifts. That changes the given tables of Seebeck coefficients and conductivities by 2% or less, with a coefficient's size taken as at least 86 μV/K and at most 500. The values along an axis are null wherever it conducts under 2% as well as the best, since the fit's errors of a few meV can exceed the bands' own dispersion along it.", "The values without an axis are for grains of all orientations side by side. In so low a symmetry the axes are the conductivity's principal ones, which are found anew at each doping and temperature. It can conduct under 5% as well along the second and along the third as it does at best, so the coefficient there is of little use.", "The remaining notes are on the crystal's structure and ground state.", "The crystal lies 14 meV per atom above another structure of this formula, a measured one (COD 9005777) in space group P-1 too but with its atoms arranged differently."]}, "run_times": {"this_property": ["r²SCAN+SOC single point with band energies, 22 runs (30 atoms, 32 k-points): from 26 s (bands at 7 k-points) to 8.4 min (bands at 82 k-points) on 16 vCPUs, summing to 48 min.", "Gaussian-process model of a hybrid's correction to the bands, 3 runs: 2 s each on 4 vCPUs (AMD EPYC), summing to 6 s.", "HSE06+SOC single point with band energies, 4 runs (30 atoms, 12 k-points, light settings): from 82 s (bands at 6 k-points) to 1.9 min (bands at 9 k-points) on 32 vCPUs (AMD EPYC), summing to 6.7 min.", "BoltzTraP2, band interpolation and Boltzmann transport, 3 runs (30 atoms, 18 bands): from 34 s (748 irreducible k-points) to 43 s (1,492 irreducible k-points) on 4 vCPUs (AMD EPYC), summing to 1.9 min.", "BoltzTraP2, band interpolation and search for valleys (30 atoms, 18 bands, 265 irreducible k-points): 3 s on 4 vCPUs (AMD EPYC).", "Together these used 17 vCPU-hours."]}}